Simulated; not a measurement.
{"title": "On amorphous SiO₂ with 1.4 free OH per nm², one Si atom takes 1 OCH₃", "sort": "removal by an acid", "process": "A model of a step in thermal atomic layer etching. Materials and reagents are varied systematically, so this pair needn't be a known or workable etch.", "surface": "amorphous SiO₂ with 1.4 free OH per nm². The reacting atom is one of the top Si atoms, chosen for its low coordination. It starts with 4 O as neighbours.", "notation": "Each energy is that of its equation's right side less the left, so it's negative where energy is released. What isn't in square brackets is a gas.", "series": [{"series": "On oxides, a metal atom takes 1 OCH₃", "what_changes": "the surface", "here": "amorphous SiO₂ with 1.4 free OH per nm²"}, {"series": "On amorphous SiO₂ with 1.4 free OH per nm², one Si atom takes 1 of an anionic ligand", "what_changes": "the ligand", "here": "OCH₃"}, {"series": "On amorphous SiO₂ with 1.4 free OH per nm², one Si atom takes one OCH₃ after another", "what_changes": "their number", "here": 1}], "method": {"slab": "The slab was cut from a glass that the learned potential PET-MAD-S 1.6 quenched from the melt, and that r²SCAN+rVV10 relaxed to zero stress. Its lower part is held, and the cut bonds there are capped with H or OH. That potential chose which silanols to condense, and annealed the top, and r²SCAN+rVV10 then chose among several forms. For this record DFT relaxed all but the 34 held atoms of the slab's 95 (Si₂₉H₈O₅₈), in a periodic cell of 12.05 by 12.04 Å at 91° (1.45 nm²) that is 30 Å high.", "dft": "Plane-wave PAW DFT in our DFT code, with a cutoff of 570 eV (around which the plane waves fade out), the Γ point alone, Gaussian smearing of 0.02 eV and a dipole correction. Each gas is one molecule in a box, at the same cutoff. Structures were converged on r²SCAN+rVV10's own forces, to 0.03 eV/Å unless a doubt says otherwise, by our optimiser, in which a learned potential only chooses the next point. Each energy is then a single point with a search for lower electronic states, magnetic ones included. The values in HSE06-D3(BJ), rev-vdW-DF2, RPBE and ωB97M-V are such single points on r²SCAN+rVV10's structures, and not those methods' own minima or saddles. RPBE has no dispersion term, so can put a state that dispersion binds, as it does a large adsorbed molecule, far too high.", "search": "Each changed surface was searched with the potential PET-MAD-S 1.6, learned from r²SCAN without spin, with D3(BJ) added, in 432 relaxations from random starts, short hot dynamics, ligands placed anew, hops of anions and hops of protons. Only forms in which every ligand is whole and bonded to the reacting atom, and no other metal atom has moved by over 1.6 Å, were counted. None was counted in which a bridge between two other Si has opened. Those counts include a deeper search, from new starts and with more moves of anions, for the surface with 1 OCH₃ on its Si atom and 1 H on its O atoms. Molecules' shapes and spins were searched with the learned potential OrbMol-v2. DFT relaxed the lowest one or few of each, and its own lowest is given. A lower form may exist."}, "known_errors": ["This sort missed our check against whether acetylacetone etches oxide powders continuously, a little or not at all, which tests only an order. Over 9 cases, the energy of an atom's whole removal from one flat face in r²SCAN+rVV10 put 7 of 20 like pairs (35%) in the measured order, where the mark was 75% and chance gives 50%. So these energies alone don't tell which oxides an acid etches. No other acid was tested. Split afterwards, 4 of 6 pairs of one valence were right, but only 3 of the other 14. The likely reason is that these energies lack the entropy of the gas that is used up, and so favour a metal that takes more ligands.", "A search with twice the effort and another seed led DFT to a form of one of the changed surfaces over 0.1 eV lower in 11 of 46 repeated cases (by up to 1.33 eV). Those repeats were made without any deeper search. On halides, slabs with 1.5 to 2.1 times the atoms changed 12 cases' energies by 0.076 eV on average (2.1% of their mean size), and by at most 0.22. VASP, on the same structures and where it found the same total moments, changed 26 cases' energies by 0.035 eV on average (1.3% of their mean size), and by at most 0.18. A finer k-mesh changed 24 cases' energies by 0.007 eV on average (0.2% of their mean size), and by at most 0.08.", "With two or more ligands on the atom, one search alone can miss a far lower form. ", "Molecules and crystals passed our check of the changes between like cases, against measured or tabulated enthalpies, which include the vibrations that these energies lack. r²SCAN+rVV10's mean errors, with their shares of the enthalpies' mean size, were 0.17 eV (5%) for 19 sublimations of halides, 0.10 eV (9%) for 13 gaseous dimers and adducts, 0.31 eV (33%) for 9 gas reactions that each exchange two to four F for Cl (half of it from InF₃ alone) and 0.33 eV (35%) for 4 reactions that form gaseous acetylacetonates. In the first two groups its values mostly lie above the enthalpies. On r²SCAN+rVV10's structures the four shares were 4, 8, 50 and 52% in HSE06-D3(BJ); 11, 10, 39 and 46% in rev-vdW-DF2; 43, 42, 41 and 53% in RPBE; 4, 5, 35 and 24% in ωB97M-V.", "Energies are electronic ones, extrapolated to no smearing, with no zero-point, thermal or entropy terms and no spin–orbit coupling. They hold for this slab and coverage, and the slab's size wasn't varied for this case.", "These are differences between minima. No barrier was calculated, nor any decomposition of the ligands, and each gas is the one written molecule, though some would condense or form larger ones."], "doubts": ["This is one patch of 1.5 nm² of one glass, whose sites differ from each other and from other patches'. It has strained small rings, and hollows about 5 Å deep. Its two silanols are a vicinal pair, with no hydrogen bond. One top Si is strongly flattened, and may be unusually reactive.", "The reacting Si is in a strained three-membered ring, so it's probably more reactive than most of a silica surface."], "values": [{"quantity": "energy to take up the last ligand from its acid", "definition": "[the starting surface] + CH₃OH → [the surface with 1 OCH₃ on its Si atom and 1 H on its O atoms]", "eV": {"r²SCAN+rVV10": -1.93, "HSE06-D3(BJ)": -1.9, "rev-vdW-DF2": -1.69, "RPBE": -0.93, "ωB97M-V": -1.85}, "agreement": "The 4 methods with dispersion agree on the sign, and span 0.24 eV, or 12% of r²SCAN+rVV10's value. RPBE, without dispersion, has the same sign as r²SCAN+rVV10."}], "states": {"about": "All of these are r²SCAN+rVV10's, unless a key names another method. An atom's number is its place in the cell, and a bonded neighbour is any atom within about 1.3 times the sum of the covalent radii. A slab's gap and edges are those of the whole thin slab at its k-points, surface states and underside included, so they aren't the material's own. The dipole is the whole cell's, and is positive where its positive end is on top. Numbers differ from state to state. Positions are those of the reacting atom, its ligands and their bonded neighbours, or of the atoms around a vacancy, with the vacuum along +z.", "each": [{"state": "the starting surface", "formula": "Si₂₉H₈O₅₈", "bonded_neighbours_Å": {"Si79": "O94 1.62, O70 1.62, O68 1.65, O80 1.67"}, "bonds_that_tie_it_to_the_surface_Å": {"Si79": [1.62, 1.65, 1.67]}, "bader_charges_e": {"Si79": 3.34}, "gap_eV": {"r²SCAN+rVV10": 5.78, "HSE06-D3(BJ)": 6.88}, "band_edges_from_the_vacuum_eV": {"r²SCAN+rVV10": {"highest_filled": -7.85, "lowest_empty": -2.07}, "HSE06-D3(BJ)": {"highest_filled": -8.77, "lowest_empty": -1.89}}, "dipole_e_Å": -0.31, "positions_Å": "O68 11.74 6.12 13.35; O70 9.80 6.16 15.10; Si79 11.40 6.35 14.95; O80 12.15 7.78 15.38; O94 12.05 5.18 15.87"}, {"state": "the surface with 1 OCH₃ on its Si atom and 1 H on its O atoms", "formula": "Si₂₉CH₁₂O₅₉", "other_starts_relaxed_by_dft_lie_higher_by_eV": [0.0, 0.02, 0.17], "bonded_neighbours_Å": {"Si79": "O70 1.61, O94 1.61, O96 1.63, O68 1.64", "H101": "O80 0.98"}, "bonds_that_tie_it_to_the_surface_Å": {"Si79": [1.61, 1.64]}, "ligands'_bonds_to_metal_atoms_Å": ["OCH₃: O96–Si79 1.63"], "rise_from_its_starting_place_Å": -0.26, "bader_charges_e": {"Si79": 3.34, "O96": -1.41, "sum over the ligands": -0.81}, "gap_eV": {"r²SCAN+rVV10": 5.81, "HSE06-D3(BJ)": 6.93}, "band_edges_from_the_vacuum_eV": {"r²SCAN+rVV10": {"highest_filled": -7.82, "lowest_empty": -2.01}, "HSE06-D3(BJ)": {"highest_filled": -8.73, "lowest_empty": -1.8}}, "dipole_e_Å": -0.55, "positions_Å": "O68 11.63 5.90 13.36; O70 9.56 5.04 14.81; Si79 11.17 5.07 14.69; O80 12.69 8.39 16.08; O94 11.76 3.58 14.75; O96 11.79 5.87 15.98; C97 11.66 5.32 17.30; H98 10.62 5.34 17.62; H99 12.26 5.95 17.97; H100 12.04 4.30 17.32; H101 12.29 7.50 16.14"}, {"state": "CH₃OH", "formula": "CH₄O", "bonded_neighbours_Å": {"H1": "O2 0.96"}, "bader_charges_e": {"H1": 0.56, "O2": -1.11}}]}, "run_times": ["r²SCAN+rVV10 relaxation in our DFT code, with the learned potential PET-MAD choosing the steps, 5 runs (95 to 101 atoms): 63 to 153 s each on 16 vCPUs (AMD EPYC, Intel Xeon).", "r²SCAN+rVV10 single point in our DFT code, with a search for lower electronic states, 5 runs (95 to 101 atoms): 76 to 146 s each on 16 vCPUs (AMD EPYC, Intel Xeon).", "search for low forms with the learned potential PET-MAD and D3(BJ), 5 runs (95 to 101 atoms): 1,051 to 6,068 s each on 16 vCPUs (AMD EPYC, Intel Xeon).", "rev-vdW-DF2 single point in our DFT code, with a search for lower electronic states, 2 runs (95 to 101 atoms): 62 to 82 s each on 16 vCPUs (AMD EPYC, Intel Xeon).", "RPBE single point in our DFT code, with a search for lower electronic states, 2 runs (95 to 101 atoms): 34 to 85 s each on 16 vCPUs (AMD EPYC, Intel Xeon).", "HSE06-D3(BJ) single point in our DFT code, with a search for lower electronic states (95 atoms): 17 s on one H200.", "ωB97M-V single point in our DFT code, with a search for lower electronic states (95 atoms): 24 s on one H200.", "HSE06-D3(BJ) single point in our DFT code, with a search for lower electronic states (101 atoms): 14 s on one H100.", "ωB97M-V single point in our DFT code, with a search for lower electronic states (101 atoms): 28 s on one H100.", "search for a molecule's low forms with the learned potential OrbMol-v2 (6 atoms): 9 s on 8 vCPUs (Intel Xeon).", "r²SCAN+rVV10 relaxation of a molecule in our DFT code, with the learned potential OrbMol-v2 choosing the steps (6 atoms): 14 s on 16 vCPUs (AMD EPYC).", "r²SCAN+rVV10 single point of a molecule in our DFT code, with a search for lower electronic states (6 atoms): 38 s on 8 vCPUs (AMD EPYC).", "rev-vdW-DF2 single point of a molecule in our DFT code, with a search for lower electronic states (6 atoms): 20 s on 8 vCPUs (AMD EPYC).", "RPBE single point of a molecule in our DFT code, with a search for lower electronic states (6 atoms): 15 s on 8 vCPUs (AMD EPYC).", "HSE06-D3(BJ) single point of a molecule in our DFT code, with a search for lower electronic states (6 atoms): 24 s on 8 vCPUs (AMD EPYC).", "ωB97M-V single point of a molecule in our DFT code, with a search for lower electronic states (6 atoms): 80 s on 8 vCPUs (AMD EPYC)."]}